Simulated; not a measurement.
{"formula": "YPuO4", "space_group": "P4/mmm", "property": "effective masses", "method": {"name": "r²SCAN without spin–orbit coupling or phonons, as the bare bands' conductivity masses, averaged over each edge's carriers at 300 K", "program": "The DFT code and BoltzTraP2 26.3.1"}, "notes": ["A carrier's mass is the harmonic mean over directions.", "The distance to the next band is the least at one k-point, among the states within 0.1 eV of the edge.", "A density-of-states mass is that of one band with both spins which would hold as many carriers.", "The moments are held in their order, which a real crystal may have lost at 300 K. Another order, even of nearly the same energy, can halve or double a heavy mass.", "In reality an actinide's 5f bands are much changed by spin–orbit coupling and by correlation, which are left out, so the figures for any edge that is made of them are only a rough guide.", "The remaining notes are on the crystal's structure and ground state.", "A partly filled 5f shell has several states in r²SCAN, and a calculation can end in one that is up to 0.1 eV per atom above the lowest, with another gap and another ranking of the magnetic orders.", "r²SCAN puts the filled 5f levels of plutonium too high and the empty ones too low, so the real gap may be much wider than r²SCAN's, as it was by 1.5 to 2 eV in our tests of three dioxides.", "r²SCAN can choose the wrong magnetic order, or give one to a crystal that really has none."], "caution": "Some of these results are doubtful; see the notes after them.", "values": {"electron_mass_mₑ": 1.8, "electron_masses_by_direction_mₑ": {"in the ab plane": 1.6, "along c": 2.5}, "electron_density_of_states_mass_mₑ": 1.2, "effective_density_of_conduction_states_at_300_K_per_cm3": 3.1e+19, "conduction_bottom_at": "A", "distance_to_the_next_conduction_band_of_its_spin_eV": 0.09, "distance_to_the_conduction_bottom_of_the_other_spin_eV": 1.11, "hole_mass_mₑ": 3.1, "hole_masses_by_direction_mₑ": {"in the ab plane": 3.9, "along c": 2.2}, "hole_density_of_states_mass_mₑ": 3.7, "effective_density_of_valence_states_at_300_K_per_cm3": 1.8e+20, "valence_top_at": "R", "distance_to_the_next_valence_band_of_its_spin_eV": 0.03, "distance_to_the_valence_top_of_the_other_spin_eV": 0.17}, "structure": {"cell": {"a": 3.746, "c": 5.338}, "sites": [["Y", "1a", 0, 0, 0], ["Pu", "1d", 0.5, 0.5, 0.5], ["O", "4i", 0, 0.5, 0.2621]], "relaxed_in": "r²SCAN", "starting_structure": "a calculated one, made by putting other elements into a structure from the Materials Project or the Crystallography Open Database and relaxing it with the learned potential PET-OMat"}, "ground_state": {"method": "r²SCAN", "program": "dft", "energy_above_hull_meV_per_atom": 39, "magnetic_order": "ferromagnetic", "kind_of_order_is_decided_in_this_method": false}, "notes_on_the_results": {"notes": ["HSE06 puts the valence top at M, so the holes' masses may differ from these.", "The gap of these bands, 0.58 eV, is well under HSE06's, 1.53, so their edges may be other states than the real ones, or have other shapes.", "The remaining notes are on the crystal's structure and ground state.", "The crystal lies 39 meV per atom above another structure of this formula, one from OQMD in space group R-3m.", "The ground state's moments on plutonium are the spins alone, without the orbital moments that spin–orbit coupling brings. The real moments on plutonium, and their order, may be quite different, or they may vanish.", "The magnetic order is undecided, since the lowest states are too close to rank with confidence.", "The gap depends on the order: in r²SCAN and on the same k-points, another state, with opposed spins and no net moment, has a gap that is 0.27 eV wider."], "on_the_method": {"known_error": "We have no test on magnets or on bands as narrow as its holes', whose masses depend strongly on the functional, and whose real carriers often hop as small polarons."}}, "run_times": {"this_property": ["r²SCAN single point with band energies (6 atoms, 512 k-points, bands at 75 k-points, spin-polarised): 17 s on 4 vCPUs (AMD EPYC).", "r²SCAN single point with band energies, 4 runs (6 atoms, 512 k-points, spin-polarised): from 13 s (bands at 320 k-points) to 16 s (bands at 278 k-points) on 16 vCPUs (Intel Xeon), summing to 59 s.", "BoltzTraP2, band interpolation and Boltzmann transport (6 atoms, 8 bands, 548 irreducible k-points): 9 s on 4 vCPUs (AMD EPYC).", "Together these used 17 vCPU-minutes."]}}